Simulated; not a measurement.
{"formula": "ZrTiCo2Sb2", "space_group": "Pm", "property": "relaxed structure and formation energy", "method": {"name": "r²SCAN", "program": "dft", "known_error": "On compounds other than oxides and halides in our tests, it missed measured formation enthalpies by 0.06 eV per atom and volumes by 1.6% on average. Its competing phases and elements may have used any of our builds. Put on one zero, their energies agreed within 0.13 meV per atom in nine of ten, but about one magnetic run in fifty ended in another state."}, "notes": ["A learned potential took the relaxation's first steps, and DFT finished it. No distortion of lower symmetry was looked for, except any that an order of spins or orbitals brings, so the crystal may be unstable against one.", "The values with spin–orbit coupling rest on a further run, with no atom moved. All the others leave it out.", "The hull is built from a list of measured and predicted phases of these elements, in the same method. Most of those were relaxed by a learned potential and then loosely by DFT, which in a few left the potential's cell as it was.", "In our tests the cohesive energies of 22 transition metals missed by 0.4 eV per atom on average, and a compound carries its elements' errors in proportion.", "A label such as Zr1 counts that element's sites, in the structure's order.", "Our list of phases has no other structure of this formula, so none was compared.", "r²SCAN puts the magnetic metals Cr, Fe and Co too low in energy beside many of their compounds, so one that has been made can seem unstable, most of all where that element is among its competing phases. In our tests, the formation energies of CoSb, Co₂P, Zr₂Co, HfCo₂, FeGe, FeSi and Cr₃Si lay about 0.1 to 0.2 eV per atom above measured ones, but those of Pt's alloys with Cr or Fe (CrPt₃, FePt, FePt₃ and Fe₃Pt) lay about as far below."], "caution": "Some of these results are doubtful; see the notes after them.", "structure": {"cell": {"a": 8.437, "b": 4.217, "c": 12.649, "beta": 109.44}, "sites": [["Zr", "1a", 0, 0, 0], ["Zr", "1a", 0.2504, 0, 0.5011], ["Zr", "1a", 0.501, 0, 0.0018], ["Zr", "1b", 0.3755, 0.5, 0.2513], ["Ti", "1a", 0.7531, 0, 0.5036], ["Ti", "1b", 0.1244, 0.5, 0.75], ["Ti", "1b", 0.6268, 0.5, 0.7515], ["Ti", "1b", 0.8774, 0.5, 0.2538], ["Co", "1a", 0.06, 0, 0.6284], ["Co", "1a", 0.3136, 0, 0.1259], ["Co", "1a", 0.569, 0, 0.628], ["Co", "1a", 0.8143, 0, 0.1306], ["Co", "1b", 0.1811, 0.5, 0.3751], ["Co", "1b", 0.4369, 0.5, 0.8709], ["Co", "1b", 0.695, 0.5, 0.3806], ["Co", "1b", 0.9343, 0.5, 0.8706], ["Sb", "1a", 0.12, 0, 0.2513], ["Sb", "1a", 0.3756, 0, 0.75], ["Sb", "1a", 0.6344, 0, 0.2569], ["Sb", "1a", 0.8742, 0, 0.7485], ["Sb", "1b", 0.2483, 0.5, 0.9961], ["Sb", "1b", 0.5089, 0.5, 0.505], ["Sb", "1b", 0.7507, 0.5, 0.0016], ["Sb", "1b", 0.9969, 0.5, 0.5039]], "relaxed_in": "r²SCAN", "before_relaxation": {"source": "a calculated one from the Open Quantum Materials Database", "space_group": "Pm", "cell": {"a": 8.486, "b": 4.241, "c": 12.722, "beta": 109.43}, "sites": [["Zr", "1a", 0, 0, 0], ["Zr", "1a", 0.2505, 0, 0.5014], ["Zr", "1a", 0.501, 0, 0.0016], ["Zr", "1b", 0.3758, 0.5, 0.2517], ["Ti", "1a", 0.7529, 0, 0.5033], ["Ti", "1b", 0.1243, 0.5, 0.7499], ["Ti", "1b", 0.6266, 0.5, 0.7514], ["Ti", "1b", 0.8771, 0.5, 0.2535], ["Co", "1a", 0.0599, 0, 0.6284], ["Co", "1a", 0.3138, 0, 0.1261], ["Co", "1a", 0.5689, 0, 0.6282], ["Co", "1a", 0.8143, 0, 0.1305], ["Co", "1b", 0.1811, 0.5, 0.3751], ["Co", "1b", 0.4366, 0.5, 0.8706], ["Co", "1b", 0.6948, 0.5, 0.3803], ["Co", "1b", 0.9342, 0.5, 0.8704], ["Sb", "1a", 0.1202, 0, 0.2515], ["Sb", "1a", 0.3753, 0, 0.7499], ["Sb", "1a", 0.6343, 0, 0.2567], ["Sb", "1a", 0.8742, 0, 0.7485], ["Sb", "1b", 0.2484, 0.5, 0.9963], ["Sb", "1b", 0.509, 0.5, 0.505], ["Sb", "1b", 0.7506, 0.5, 0.0014], ["Sb", "1b", 0.9969, 0.5, 0.5039]]}}, "values": {"formation_energy_eV_per_atom": -0.697, "energy_above_hull_meV_per_atom": 14, "cohesive_energy_eV_per_atom": 4.85, "band_gap_eV": 1.17, "gap_is_direct": false, "least_direct_gap_eV": 1.22, "density_g_per_cm3": 7.83, "volume_Å3_per_atom": 17.68, "magnetic_order": "none", "formation_energy_with_spin_orbit_eV_per_atom": -0.695, "band_gap_with_spin_orbit_eV": 1.17, "least_direct_gap_with_spin_orbit_eV": 1.22, "dimensions_of_bonding": 3, "is_polar": true, "nearest_neighbours_Å": {"Co–Sb": 2.51, "Ti–Co": 2.51, "Zr–Co": 2.57}, "neighbours": {"Zr1, Zr2, Zr3 and Zr4": "4 Co at 2.57 to 2.65 Å and 6 Sb at 2.97 to 3.04 Å", "Ti1, Ti2, Ti3 and Ti4": "4 Co at 2.51 to 2.57 Å and 6 Sb at 2.92 to 3.01 Å", "Co1, Co3 and Co7": "4 Sb at 2.51 to 2.59 Å, 3 Ti at 2.54 to 2.57 Å and 1 Zr at 2.63 to 2.65 Å", "Co2": "4 Zr (1 at 2.57 and 3 at 2.59 Å) and 4 Sb (2 at 2.62, 1 at 2.63 and 1 at 2.66 Å)", "Co4, Co6 and Co8": "4 Sb at 2.52 to 2.62 Å, 2 Ti at 2.53 to 2.57 Å and 2 Zr at 2.60 to 2.63 Å", "Co5": "1 Ti at 2.51 Å, 4 Sb (2 at 2.57, 1 at 2.60 and 1 at 2.71 Å) and 3 Zr (2 at 2.59 and 1 at 2.62 Å)", "Sb1": "4 Co (1 at 2.52, 2 at 2.57 and 1 at 2.63 Å), 2 Ti at 2.95 Å and 4 Zr (1 at 2.98, 1 at 3.00 and 2 at 3.02 Å)", "Sb2 and Sb8": "4 Co at 2.51 to 2.60 Å, 2 Zr at 2.97 to 3.01 Å and 4 Ti at 2.93 to 2.99 Å", "Sb3 and Sb6": "4 Co at 2.54 to 2.71 Å, 3 Ti at 2.94 to 2.95 Å and 3 Zr at 3.02 to 3.04 Å", "Sb4": "4 Co (2 at 2.52 and 2 at 2.56 Å), 5 Ti (1 at 2.92 and 4 at 2.98 Å) and 1 Zr at 3.00 Å", "Sb5": "4 Co (1 at 2.59, 1 at 2.60 and 2 at 2.62 Å), 1 Ti at 2.94 Å and 5 Zr (4 at 2.98 and 1 at 3.04 Å)", "Sb7": "4 Co (3 at 2.61 and 1 at 2.62 Å), 4 Zr at 2.98 Å and 2 Ti at 2.98 and 3.01 Å"}, "lowest_mixture_of_other_formulas": [{"formula": "TiCoSb", "space_group": "F-43m", "share_of_atoms": 0.5, "formation_energy_eV_per_atom": -0.658, "structure_is_from": "the Materials Project"}, {"formula": "ZrCoSb", "space_group": "F-43m", "share_of_atoms": 0.5, "formation_energy_eV_per_atom": -0.765, "structure_is_from": "OQMD"}], "energy_above_that_mixture_meV_per_atom": 14}, "notes_on_the_results": {"notes": ["The formation energy is relative to ω-Zr (lower in r²SCAN than its usual form), ω-Ti (lower in r²SCAN than its usual form), ferromagnetic fcc Co (lower in r²SCAN than its usual form) and rhombohedral Sb.", "No moments survive from a start with parallel spins.", "The band gap is indirect, from the zone-boundary point k = (0, 0.5, 0) to Γ. The least direct gap lies at a point near k = (0, 0, 0.34). Here k is in the reciprocal axes of the conventional cell.", "Without spin–orbit coupling, a narrow gap in r²SCAN of a compound of Sb, Te, Hg or Tl can be too wide as well as too narrow."]}, "run_times": {"relaxation_and_ground_state": ["The learned potential PET-OMat, first guess at the structure, which DFT may not use (24 atoms): 11 s on 4 vCPUs (AMD EPYC).", "r²SCAN single point, 2 runs (24 atoms): 25 s (18 k-points) and 87 s (24 k-points, spin-polarised) on 4 vCPUs (AMD EPYC).", "r²SCAN single point (24 atoms, 100 k-points): 27 s on 16 vCPUs (AMD EPYC).", "r²SCAN relaxation (24 atoms, 24 k-points, 4 steps): 18 s on 16 vCPUs (AMD EPYC).", "r²SCAN single point with band energies, 3 runs (24 atoms, 24 k-points): from 28 s (bands at 33 k-points) to 31 s (bands at 56 k-points) on 16 vCPUs (AMD EPYC), summing to 89 s.", "r²SCAN+SOC single point with band energies (24 atoms, 18 k-points, bands at 12 k-points): 60 s on 16 vCPUs (AMD EPYC).", "Together these used 60 vCPU-minutes."]}}